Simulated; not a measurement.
{"title": "On LaCl₃(10-10), one La atom takes 2 PEt₃", "sort": "ligand addition", "process": "A model of a step in thermal atomic layer etching. Materials and reagents are varied systematically, so this pair needn't be a known or workable etch.", "surface": "LaCl₃(10-10). The reacting atom is one of the top La atoms, chosen for its low coordination. It starts with 8 Cl as neighbours, of which no Cl is terminal.", "notation": "Each energy is that of its equation's right side less the left, so it's negative where energy is released. What isn't in square brackets is a gas. PEt₃ is triethylphosphine.", "series": [{"series": "On chlorides, heavier halides and chlorinated surfaces, a metal atom takes 2 PEt₃", "what_changes": "the surface", "here": "LaCl₃(10-10)"}, {"series": "On LaCl₃(10-10), one La atom takes 2 of a neutral base", "what_changes": "the ligand", "here": "PEt₃"}, {"series": "On LaCl₃(10-10), one La atom takes one PEt₃ after another", "what_changes": "their number", "here": 2}], "method": {"slab": "The slab was cut from the crystal, at r²SCAN+rVV10's lattice, as a stoichiometric and nonpolar one whose ending the learned potential PET-MAD chose. Both its sides were relaxed in r²SCAN+rVV10 before its lowest atoms were held. For this record DFT relaxed all but the 24 held atoms of the slab's 96 (La₂₄Cl₇₂), in a periodic cell of 14.92 by 15.09 Å at 60° (1.96 nm²) that is 32.5 Å high.", "dft": "Plane-wave PAW DFT in our DFT code, with a cutoff of 570 eV (around which the plane waves fade out), the Γ point alone, Gaussian smearing of 0.02 eV and a dipole correction. Each gas is one molecule in a box, at the same cutoff. Structures were converged on r²SCAN+rVV10's own forces, to 0.03 eV/Å unless a doubt says otherwise, by our optimiser, in which a learned potential only chooses the next point. Each energy is then a single point with a search for lower electronic states, magnetic ones included. The values in HSE06-D3(BJ), rev-vdW-DF2, RPBE and ωB97M-V are such single points on r²SCAN+rVV10's structures, and not those methods' own minima or saddles. RPBE has no dispersion term, so can put a state that dispersion binds, as it does a large adsorbed molecule, far too high.", "search": "Each changed surface was searched with the potential PET-MAD-S 1.6, learned from r²SCAN without spin, with D3(BJ) added, in 144 to 528 relaxations from random starts, short hot dynamics, ligands placed anew and hops of anions. Only forms in which every ligand is whole and bonded to the reacting atom, and no other metal atom has moved by over 1.6 Å, were counted. Those counts include a deeper search, from new starts and with more moves of anions, for the surface with 2 PEt₃ on its La atom and the surface without its La atom and 3 Cl. The vacancy was also searched without the limit on moves, which gained 0.1 eV at most. More starts were then made from these states' forms and their relatives' (with other ligands, or more or fewer, on this slab or a like one), and most were first relaxed and ranked with a second learned potential. Such a start led DFT to the given form of [the surface with 2 PEt₃ on its La atom]. This record's counts and times leave out that ranking, and the starts that weren't kept. Molecules' shapes and spins were searched with the learned potential OrbMol-v2. DFT relaxed the lowest one or few of each, and its own lowest is given. A lower form may exist.", "crystal": "The bulk crystal is LaCl₃ in the space group P6_3/m, relaxed in r²SCAN+rVV10, with a 4×4×5 mesh of k-points."}, "known_errors": ["This sort of step hasn't been checked against measurements on surfaces.", "A search with twice the effort and another seed led DFT to a form of one of the changed surfaces over 0.1 eV lower in 11 of 46 repeated cases (by up to 1.33 eV). Those repeats were made without any deeper search. On halides, slabs with 1.5 to 2.1 times the atoms changed 12 cases' energies by 0.076 eV on average (2.1% of their mean size), and by at most 0.22. VASP, on the same structures and where it found the same total moments, changed 26 cases' energies by 0.035 eV on average (1.3% of their mean size), and by at most 0.18. A finer k-mesh changed 24 cases' energies by 0.007 eV on average (0.2% of their mean size), and by at most 0.08.", "With two or more ligands on the atom, one search alone can miss a far lower form. ", "Molecules and crystals passed our check of the changes between like cases, against measured or tabulated enthalpies, which include the vibrations that these energies lack. r²SCAN+rVV10's mean errors, with their shares of the enthalpies' mean size, were 0.17 eV (5%) for 19 sublimations of halides, 0.10 eV (9%) for 13 gaseous dimers and adducts, 0.31 eV (33%) for 9 gas reactions that each exchange two to four F for Cl (half of it from InF₃ alone) and 0.33 eV (35%) for 4 reactions that form gaseous acetylacetonates. In the first two groups its values mostly lie above the enthalpies. On r²SCAN+rVV10's structures the four shares were 4, 8, 50 and 52% in HSE06-D3(BJ); 11, 10, 39 and 46% in rev-vdW-DF2; 43, 42, 41 and 53% in RPBE; 4, 5, 35 and 24% in ωB97M-V.", "Energies are electronic ones, extrapolated to no smearing, with no zero-point, thermal or entropy terms and no spin–orbit coupling. They hold for this slab and coverage, and the slab's size wasn't varied for this case.", "These are differences between minima. No barrier was calculated, nor any decomposition of the ligands, and each gas is the one written molecule, though some would condense or form larger ones."], "values": [{"quantity": "energy to take up the last ligand", "definition": "[the surface with 1 PEt₃ on its La atom] + PEt₃ → [the surface with 2 PEt₃ on its La atom]", "eV": {"r²SCAN+rVV10": -0.57, "HSE06-D3(BJ)": -0.71, "rev-vdW-DF2": -0.49, "RPBE": 0.83, "ωB97M-V": -0.69}, "agreement": "The 4 methods with dispersion agree on the sign, and span 0.22 eV, or 39% of r²SCAN+rVV10's value. RPBE, without dispersion, has the opposite sign to r²SCAN+rVV10."}, {"quantity": "energy for the atom to leave with its ligands", "definition": "[the surface with 2 PEt₃ on its La atom] → [the surface without its La atom and 3 Cl] + LaCl₃(PEt₃)₂", "eV": {"r²SCAN+rVV10": 4.48, "HSE06-D3(BJ)": 4.76, "rev-vdW-DF2": 4.03, "RPBE": 0.11, "ωB97M-V": 5.17}, "agreement": "The 4 methods with dispersion agree on the sign, and span 1.14 eV, or 25% of r²SCAN+rVV10's value. RPBE, without dispersion, has the same sign as r²SCAN+rVV10."}, {"quantity": "energy for the atom to leave as its plain halide", "definition": "[the starting surface] → [the surface without its La atom and 3 Cl] + LaCl₃", "eV": {"r²SCAN+rVV10": 4.93, "HSE06-D3(BJ)": 5.1, "rev-vdW-DF2": 4.51, "RPBE": 2.21, "ωB97M-V": 5.44}, "agreement": "The 4 methods with dispersion agree on the sign, and span 0.93 eV, or 19% of r²SCAN+rVV10's value. RPBE, without dispersion, has the same sign as r²SCAN+rVV10."}, {"quantity": "energy of the whole removal from this site", "definition": "[the starting surface] + 2 PEt₃ → [the surface without its La atom and 3 Cl] + LaCl₃(PEt₃)₂", "eV": {"r²SCAN+rVV10": 2.57, "HSE06-D3(BJ)": 2.53, "rev-vdW-DF2": 2.3, "RPBE": 0.76, "ωB97M-V": 3.04}, "agreement": "The 4 methods with dispersion agree on the sign, and span 0.74 eV, or 29% of r²SCAN+rVV10's value. RPBE, without dispersion, has the same sign as r²SCAN+rVV10."}, {"quantity": "energy of the whole removal from the bulk crystal", "definition": "[one La atom's share of the bulk crystal] + 2 PEt₃ → LaCl₃(PEt₃)₂", "eV": {"r²SCAN+rVV10": 1.13, "HSE06-D3(BJ)": 1.08, "rev-vdW-DF2": 0.98, "RPBE": 0.05, "ωB97M-V": 1.4}, "agreement": "The 4 methods with dispersion agree on the sign, and span 0.42 eV, or 37% of r²SCAN+rVV10's value. RPBE, without dispersion, has the same sign as r²SCAN+rVV10."}], "notes": ["In the search for the surface with 2 PEt₃ on its La atom, the learned potential met a form 0.68 eV below the given one, in which a ligand was no longer bonded to the reacting atom, and which DFT didn't calculate. That form was passed over, so the state may be metastable."], "states": {"about": "All of these are r²SCAN+rVV10's, unless a key names another method. An atom's number is its place in the cell, and a bonded neighbour is any atom within about 1.3 times the sum of the covalent radii. A slab's gap and edges are those of the whole thin slab at its k-points, surface states and underside included, so they aren't the material's own. Where a molecule has no bound empty level, its LUMO is a state of its box. The dipole is the whole cell's, and is positive where its positive end is on top. Numbers differ from state to state. Positions are those of the reacting atom, its ligands and their bonded neighbours, or of the atoms around a vacancy, with the vacuum along +z.", "each": [{"state": "the starting surface", "formula": "La₂₄Cl₇₂", "bonded_neighbours_Å": {"La22": "8 Cl at 2.87 to 3.00"}, "bonds_that_tie_it_to_the_surface_Å": {"La22": [2.87, 2.87, 2.89, 2.93, 2.95, 2.95, 3.0, 3.0]}, "bader_charges_e": {"La22": 2.14}, "gap_eV": {"r²SCAN+rVV10": 4.34, "HSE06-D3(BJ)": 5.71}, "band_edges_from_the_vacuum_eV": {"r²SCAN+rVV10": {"highest_filled": -8.01, "lowest_empty": -3.68}, "HSE06-D3(BJ)": {"highest_filled": -8.57, "lowest_empty": -2.87}}, "dipole_e_Å": -0.01, "positions_Å": "La22 11.19 1.09 16.20; Cl56 10.42 -1.09 14.37; Cl57 13.23 -1.09 16.48; Cl65 12.98 1.09 13.88; Cl75 10.42 3.28 14.37; Cl76 13.23 3.28 16.48; Cl77 8.31 1.09 15.90; Cl85 10.32 -1.09 17.85; Cl89 10.31 3.28 17.85"}, {"state": "the surface with 1 PEt₃ on its La atom", "formula": "La₂₄PC₆H₁₅Cl₇₂", "other_starts_relaxed_by_dft_lie_higher_by_eV": [0.07, 0.09], "bonded_neighbours_Å": {"La22": "8 Cl at 2.92 to 3.07, P97 3.19"}, "bonds_that_tie_it_to_the_surface_Å": {"La22": [2.92, 2.92, 2.96, 3.0, 3.0, 3.01, 3.06, 3.07]}, "ligands'_bonds_to_metal_atoms_Å": ["PEt₃: P97–La22 3.19"], "rise_from_its_starting_place_Å": 0.22, "bader_charges_e": {"La22": 2.1, "P97": 1.49, "sum over the ligands": 0.13}, "gap_eV": {"r²SCAN+rVV10": 3.19, "HSE06-D3(BJ)": 4.5}, "dipole_e_Å": 0.62}, {"state": "the surface with 2 PEt₃ on its La atom", "formula": "La₂₄P₂C₁₂H₃₀Cl₇₂", "other_starts_relaxed_by_dft_lie_higher_by_eV": [0.22, 0.38, 0.44, 0.44], "bonded_neighbours_Å": {"La22": "8 Cl at 2.90 to 3.39, P97 3.19, P119 3.60"}, "bonds_that_tie_it_to_the_surface_Å": {"La22": [2.9, 2.95, 2.95, 3.07, 3.1, 3.13, 3.19, 3.39]}, "ligands'_bonds_to_metal_atoms_Å": ["PEt₃: P97–La22 3.19", "PEt₃: P119–La22 3.60"], "rise_from_its_starting_place_Å": 0.63, "bader_charges_e": {"La22": 2.11, "P97": 1.48, "P119": 1.47, "sum over the ligands": 0.19}, "gap_eV": {"r²SCAN+rVV10": 2.88, "HSE06-D3(BJ)": 4.17}, "band_edges_from_the_vacuum_eV": {"r²SCAN+rVV10": {"highest_filled": -5.59, "lowest_empty": -2.71}, "HSE06-D3(BJ)": {"highest_filled": -6.07, "lowest_empty": -1.91}}, "dipole_e_Å": 1.07, "positions_Å": "La22 11.08 1.08 16.83; Cl56 10.38 -1.01 14.61; Cl57 13.19 -1.13 16.50; Cl65 12.96 1.09 14.00; Cl75 10.39 3.20 14.55; Cl76 13.19 3.32 16.50; Cl77 8.25 1.11 16.03; Cl85 10.35 -1.48 18.09; Cl89 10.32 3.65 17.96; P97 12.98 1.04 19.40; C98 12.84 -0.43 20.51; C99 13.49 -1.71 20.00; C100 14.79 1.16 19.14; C101 15.65 1.15 20.39; C102 12.64 2.41 20.60; C103 13.18 3.77 20.19; H104 11.78 -0.60 20.68; H105 13.28 -0.14 21.47; H106 13.41 -2.50 20.75; H107 13.00 -2.07 19.09; H108 14.55 -1.57 19.77; H109 15.06 0.34 18.47; H110 14.96 2.08 18.56; H111 15.57 0.20 20.93; H112 16.70 1.28 20.11; H113 15.40 1.95 21.08; H114 13.04 2.11 21.57; H115 11.55 2.46 20.71; H116 12.80 4.08 19.22; H117 14.27 3.77 20.13; H118 12.89 4.53 20.92; P119 8.86 1.08 19.66; C120 8.03 2.66 20.13; C121 8.87 3.57 21.03; C122 9.32 0.38 21.31; C123 8.20 0.28 22.35; C124 7.44 -0.05 19.22; C125 6.02 0.45 19.47; H126 7.78 3.18 19.20; H127 7.08 2.44 20.63; H128 9.82 3.83 20.56; H129 9.08 3.11 21.99; H130 8.34 4.50 21.22; H131 10.16 0.96 21.71; H132 9.71 -0.62 21.10; H133 7.77 1.26 22.57; H134 7.40 -0.37 22.01; H135 8.58 -0.14 23.28; H136 7.62 -0.98 19.76; H137 7.55 -0.30 18.17; H138 5.30 -0.32 19.17; H139 5.81 1.36 18.90; H140 5.83 0.68 20.52"}, {"state": "PEt₃", "formula": "PC₆H₁₅", "other_starts_relaxed_by_dft_lie_higher_by_eV": [0.1], "bader_charges_e": {"P1": 1.51}}, {"state": "the surface without its La atom and 3 Cl", "formula": "La₂₃Cl₆₉", "other_starts_relaxed_by_dft_lie_higher_by_eV": [0.01, 0.19, 0.56], "bonded_neighbours_Å": {"Cl55": "La13 2.77, La14 2.88", "Cl73": "La21 2.77, La20 2.88", "Cl63": "La17 2.80, La16 2.80", "Cl85": "La20 2.76, La16 2.98", "Cl81": "La14 2.76, La17 2.98", "La14": "Cl81 2.76, Cl54 2.85, Cl55 2.88, Cl59 2.89, Cl82 2.90, Cl56 2.90, Cl76 2.94", "La20": "Cl85 2.76, Cl61 2.85, Cl73 2.88, Cl84 2.89, Cl68 2.89, Cl70 2.90, Cl69 2.93", "La16": "9 Cl at 2.80 to 3.09"}, "gap_eV": {"r²SCAN+rVV10": 4.16, "HSE06-D3(BJ)": 5.48}, "dipole_e_Å": 0.16, "positions_Å": "La14 18.58 9.74 15.98; La16 22.20 16.32 14.21; La20 18.58 18.67 15.98; Cl55 17.50 12.23 15.02; Cl63 20.38 14.20 14.05; Cl73 17.50 16.18 15.02; Cl81 20.50 11.62 16.61; Cl85 20.50 16.79 16.61"}, {"state": "LaCl₃(PEt₃)₂", "formula": "LaP₂C₁₂H₃₀Cl₃", "other_starts_relaxed_by_dft_lie_higher_by_eV": [0.09], "bonded_neighbours_Å": {"La1": "Cl3 2.64, Cl4 2.64, Cl2 2.66, P5 3.12, P27 3.12"}, "bader_charges_e": {"La1": 2.01, "Cl2": -0.73, "Cl3": -0.73, "Cl4": -0.73, "P5": 1.51, "P27": 1.51}, "homo_lumo_gap_eV": {"r²SCAN+rVV10": 4.37, "HSE06-D3(BJ)": 5.21}, "positions_Å": "La1 11.23 10.28 10.87; Cl2 13.11 9.99 9.00; Cl3 10.38 8.16 12.19; Cl4 10.25 12.67 11.37; P5 13.82 10.80 12.53; C6 13.61 11.58 14.19; C7 12.29 11.21 14.86; C8 15.01 11.91 11.68; C9 14.36 13.19 11.16; C10 14.85 9.32 12.85; C11 14.19 8.29 13.77; H12 14.47 11.30 14.82; H13 13.67 12.66 14.05; H14 12.16 10.13 14.95; H15 11.45 11.59 14.27; H16 12.22 11.65 15.85; H17 15.83 12.14 12.37; H18 15.42 11.33 10.85; H19 15.10 13.84 10.70; H20 13.86 13.75 11.95; H21 13.60 12.96 10.40; H22 15.82 9.65 13.25; H23 15.05 8.88 11.87; H24 14.81 7.40 13.85; H25 13.21 7.99 13.40; H26 14.06 8.69 14.77; P27 9.50 9.66 8.34; C28 7.73 9.22 8.61; C29 7.14 9.87 9.87; C30 10.15 8.26 7.35; C31 10.45 7.02 8.20; C32 9.45 11.01 7.10; C33 8.72 12.26 7.58; H34 7.16 9.48 7.72; H35 7.69 8.13 8.71; H36 7.23 10.95 9.84; H37 7.65 9.51 10.76; H38 6.08 9.62 9.97; H39 9.44 8.03 6.55; H40 11.07 8.62 6.89; H41 10.79 6.20 7.57; H42 9.57 6.68 8.75; H43 11.23 7.23 8.93; H44 8.99 10.61 6.18; H45 10.49 11.24 6.86; H46 8.78 13.05 6.83; H47 9.14 12.64 8.51; H48 7.66 12.06 7.75"}, {"state": "LaCl₃", "formula": "LaCl₃", "bonded_neighbours_Å": {"La1": "Cl3 2.58, Cl4 2.58, Cl2 2.58"}, "bader_charges_e": {"La1": 2.07, "Cl4": -0.69}}]}, "run_times": ["r²SCAN+rVV10 relaxation in our DFT code, with the learned potential PET-MAD choosing the steps, 17 runs (92 to 140 atoms): 38 to 303 s each on 16 vCPUs (AMD EPYC, AMD EPYC 9755, Intel Xeon).", "r²SCAN+rVV10 single point in our DFT code, with a search for lower electronic states, 17 runs (92 to 140 atoms): 76 to 531 s each on 16 vCPUs (AMD EPYC, AMD EPYC 9755, Intel Xeon, Intel Xeon 6975P-C).", "search for low forms with the learned potential PET-MAD and D3(BJ), 7 runs (92 to 140 atoms): 737 to 4,387 s each on 16 vCPUs (AMD EPYC, Intel Xeon).", "search for low forms with the learned potential PET-MAD and D3(BJ) (96 atoms): 1,406 s on 32 vCPUs (AMD EPYC).", "rev-vdW-DF2 single point in our DFT code, with a search for lower electronic states, 5 runs (92 to 140 atoms): 58 to 286 s each on 16 vCPUs (AMD EPYC, AMD EPYC 9755, Intel Xeon).", "RPBE single point in our DFT code, with a search for lower electronic states, 5 runs (92 to 140 atoms): 40 to 199 s each on 16 vCPUs (AMD EPYC, AMD EPYC 9755).", "HSE06-D3(BJ) single point in our DFT code, with a search for lower electronic states, 3 runs (92 to 96 atoms): 18 to 22 s each on one H200.", "ωB97M-V single point in our DFT code, with a search for lower electronic states, 3 runs (96 to 140 atoms): 46 to 67 s each on one H100.", "HSE06-D3(BJ) single point in our DFT code, with a search for lower electronic states, 2 runs (118 to 140 atoms): 23 to 24 s each on one H100.", "search for a molecule's low forms with the learned potential OrbMol-v2, 3 runs (4 to 48 atoms): 12 to 375 s each on 8 vCPUs (AMD EPYC, Intel Xeon).", "r²SCAN+rVV10 relaxation of a molecule in our DFT code, with the learned potential OrbMol-v2 choosing the steps, 5 runs (4 to 48 atoms): 17 to 111 s each on 16 vCPUs (AMD EPYC, Intel Xeon).", "r²SCAN+rVV10 single point of a molecule in our DFT code, with a search for lower electronic states, 3 runs (4 to 22 atoms): 38 to 63 s each on 8 vCPUs (AMD EPYC).", "rev-vdW-DF2 single point of a molecule in our DFT code, with a search for lower electronic states, 2 runs (4 to 22 atoms): 26 to 40 s each on 8 vCPUs (AMD EPYC).", "RPBE single point of a molecule in our DFT code, with a search for lower electronic states, 2 runs (4 to 22 atoms): 13 to 18 s each on 8 vCPUs (AMD EPYC).", "HSE06-D3(BJ) single point of a molecule in our DFT code, with a search for lower electronic states (22 atoms): 15 s on one H200.", "ωB97M-V single point of a molecule in our DFT code, with a search for lower electronic states (22 atoms): 21 s on one H200.", "ωB97M-V single point in our DFT code, with a search for lower electronic states, 2 runs (92 atoms): 45 to 48 s each on one H200.", "r²SCAN+rVV10 single point of a molecule in our DFT code, with a search for lower electronic states, 2 runs (48 atoms): 126 to 200 s each on 16 vCPUs (Intel Xeon).", "rev-vdW-DF2 single point of a molecule in our DFT code, with a search for lower electronic states (48 atoms): 79 s on 16 vCPUs (Intel Xeon).", "RPBE single point of a molecule in our DFT code, with a search for lower electronic states (48 atoms): 42 s on 16 vCPUs (Intel Xeon).", "HSE06-D3(BJ) single point of a molecule in our DFT code, with a search for lower electronic states (48 atoms): 17 s on one H100.", "ωB97M-V single point of a molecule in our DFT code, with a search for lower electronic states (48 atoms): 46 s on one H100.", "HSE06-D3(BJ) single point of a molecule in our DFT code, with a search for lower electronic states (4 atoms): 31 s on 8 vCPUs (AMD EPYC).", "ωB97M-V single point of a molecule in our DFT code, with a search for lower electronic states (4 atoms): 78 s on 8 vCPUs (AMD EPYC).", "r²SCAN+rVV10 single point of the bulk crystal in our DFT code, with a search for lower electronic states (8 atoms): 7 s on 16 vCPUs (AMD EPYC).", "rev-vdW-DF2 single point of the bulk crystal in our DFT code, with a search for lower electronic states (8 atoms): 5 s on 16 vCPUs (AMD EPYC).", "RPBE single point of the bulk crystal in our DFT code, with a search for lower electronic states (8 atoms): 5 s on 16 vCPUs (AMD EPYC).", "HSE06-D3(BJ) single point of the bulk crystal in our DFT code, with a search for lower electronic states (8 atoms): 97 s on 16 vCPUs (AMD EPYC).", "ωB97M-V single point of the bulk crystal in our DFT code, with a search for lower electronic states (8 atoms): 18 s on one H200."]}